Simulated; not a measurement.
{"title": "SOCl₂ breaking its S–Cl bond, on bare β-Si₃N₄(0001)", "sort": "an etchant's dissociation", "process": "chemical etching, by neutral molecules or atoms in a vacuum, with no ions, light or solvent", "equation": "the surface + SOCl₂(g) → Cl (on 1 Si) + SOCl (on 1 N and 1 Si)", "notation": "A star marks an atom that is bound to the rest of the solid, a dot a dangling bond, and (g) one molecule or atom in the gas.", "surface": "bare β-Si₃N₄(0001).", "molecules": ["SOCl₂, thionyl chloride"], "series": [{"series": "A molecule breaks one of its bonds on a bare surface (the surface: bare β-Si₃N₄(0001))", "what_changes": "the etchant", "here": "SOCl₂"}, {"series": "A molecule breaks one of its bonds on a bare surface (the etchant: SOCl₂)", "what_changes": "the surface and its site", "here": "bare β-Si₃N₄(0001)"}], "method": {"slab": "The slab was cut from the bulk crystal, with five atomic planes. Its lowest layers are held at the bulk's places, and their cut bonds are capped with H. Its top was annealed with the learned potential PET-MAD-S 1.6, and r²SCAN+rVV10 then chose among several forms. For this record DFT relaxed all but the 60 held atoms of the slab's 123 (Si₄₅N₆₀H₁₈), in a periodic cell of 13.16 by 13.16 Å at 120° (1.50 nm²) that is 25 Å high. The cell's sides and the held atoms' places were set beforehand, with our DFT code, another plane-wave PAW code.", "dft": "Plane-wave PAW DFT in VASP 6.6.1, with a cutoff of 500 eV, the Γ point alone, Gaussian smearing of 0.01 eV and a dipole correction. Each gas is one molecule in a box, at the same cutoff. The PAW datasets are VASP's Cl_h, H_GW, N_GW_new, O_GW_new, S_h and Si, whose projectors are applied in real space on slabs. Structures were converged on r²SCAN+rVV10's own forces, to 0.03 eV/Å unless a doubt says otherwise, by our optimiser, in which a learned potential only chooses the next point. Each energy is then a single point from a fresh start, with its total moment held at a whole number. Where a closed shell on a slab had orbitals that polarise easily, or a narrow gap, a start with opposed moments was tried too, and a triplet if that won, if the gap was narrow or, in r²SCAN+rVV10, if one atom had filled and empty levels close together. A molecule with a small gap was tried at other total moments. Other methods began from r²SCAN+rVV10's moments, and on a slab kept an open shell's total. The lowest state is given, and that search can miss a lower one. The values in HSE06-D3(BJ), rev-vdW-DF2 and RPBE are such single points on r²SCAN+rVV10's structures, and not those methods' own minima or saddles. RPBE has no dispersion term, so can put a state that dispersion binds, as it does a large adsorbed molecule, far too high. Short launches in RPBE start each run, seed its spins, and print the charges of r²SCAN+rVV10's orbitals, which they then hold still. Their energies and forces, of which VASP can warn, aren't used. HSE06's exact exchange is on VASP's coarser grid (PRECFOCK = Fast), which by an estimate puts about 1% of such cases off by 0.02 to 0.05 eV, or over 10% of a small value.", "search": "Paths were searched with the potential PET-MAD (PET-MAD-S 1.6, learned from r²SCAN without spin), with D3(BJ) added. From 8 choices of reacting atoms it relaxed 163 poses with the bonds half made, tried to climb from 24 of them to saddles, and drove the bonds from 10 other starts, and found 14 paths, repeats included. One of the lowest paths was then tried in DFT. A lower path, or another reaction altogether, may exist. Any barrier between the gas and the path's start wasn't searched for in DFT. Beside those counts, a second search from 40 new starts, with another learned potential, offered DFT no further path. The lowest product was sought from poses of the whole gas, and then by 202 relaxations in another learned potential, with the fragments set down at random sites or as in like cases' products. DFT relaxed 3 of the forms that those searches gave. The times that are listed leave out those searches' runs on the potentials.", "zero_point_terms": "They are harmonic, from the vibrations of 9 atoms at and around the reacting bonds, with all the others held. DFT's are from central differences of 0.03 Å, which soften the turning of an X–H, so that a free H₂'s or HF's reads up to about 200i cm⁻¹. "}, "known_errors": ["This sort of step hasn't been checked against measurements. Where 17 saddles from the same search were set against experiments, mostly for small molecules on silicon and metals, r²SCAN+rVV10's energy from the gas was off by 0.38 eV on average (70% of their mean size), and too low in 16. These checks, and any counts of repeated searches, are from calculations in our DFT code, another code. The quickest 26 of 28 steps that were searched afresh in both codes had the same sort of outcome, though in one a search found only a part of the path. Their r²SCAN+rVV10 barriers and other energies differed by a mean 0.018 eV (under 2%), and by at most 0.05 eV but for two reaction energies (0.13 and 0.28 eV), whose searches probably found different products. The other 2 weren't compared.", "In a random 44 steps with a whole barrier, a harder search from another seed moved that by a mean 0.04 eV (3%), and lowered no highest saddle by over 0.05 eV, but in two it found only a barrier 0.3 or 0.5 eV (5 or 48%) higher. Of eight with a partial or stray path, it lowered one by 1.05 eV (75% of those barriers' mean). Of 11 with no barrier, it gave a saddle in one. ", "Energies are electronic ones, extrapolated to no smearing, with no zero-point, thermal or entropy terms and no spin–orbit coupling. They hold for this slab and coverage, and the slab's size wasn't varied for this case."], "doubts": ["This is the cleaved face, whose threefold Si and twofold N atoms have states in the gap. The crystal's own narrow channels run straight through the slab, to its held back."], "reacting_bonds": {"mechanism_searched": "One S–Cl bond parts. The halves were drawn towards open atoms of the surface, but are free to end anywhere, or to part further.", "site_and_mechanism": "with Cl drawn to Si and S to N", "bonds_to_break": ["Cl126–S124"], "pairs_that_the_search_drew_together": ["Si85–Cl126", "N99–S124"]}, "outcome": "No barrier was found along this path. DFT followed it downhill to the reacted state. It starts 0.36 eV below the reactants apart, with the gas's nearest atom 3.5 Å from one of the surface's. The lowest product found with no other bond of the gas parted is another form of Cl (on 1 Si) + SOCl (on 1 N and 1 Si). Off the path, one of the potential's adsorbed complexes fell in DFT to 2 Cl (each on 1 Si) + SO (on 2 N and 1 Si), for a lower reaction energy, of -5.68 eV in r²SCAN+rVV10, which includes any change in the surface's own bonds.", "values": [{"quantity": "barrier from the path's start to its end", "definition": "No saddle was found, in r²SCAN+rVV10. The other methods didn't test that.", "eV": {"r²SCAN+rVV10": 0.0}}, {"quantity": "reaction energy", "definition": "The energy of the path's end less that of the reactants apart. It's negative where the step releases energy. The product is the minimum in which this path ends, and may not be the lowest.", "eV": {"r²SCAN+rVV10": -4.44, "HSE06-D3(BJ)": -4.68, "rev-vdW-DF2": -4.02, "RPBE": -2.65}, "agreement": "The slab's 3 methods with dispersion agree on the sign, and span 0.66 eV, or 15% of r²SCAN+rVV10's value. RPBE, without dispersion, has the same sign as r²SCAN+rVV10.", "zero_point_term_to_add_eV": {"r²SCAN+rVV10": 0.07}}, {"quantity": "reaction energy to the lowest product found", "definition": "The energy of the same bond's splitting, to the lowest product of a separate search over sites and conformers, which a learned potential proposed and DFT relaxed. No path to that product was calculated. This case's series take this value. In it S124 is bonded to O125, N99 and Cl127; Cl126 is bonded to Si85.", "eV": {"r²SCAN+rVV10": -5.22, "HSE06-D3(BJ)": -5.51, "rev-vdW-DF2": -4.77, "RPBE": -3.39}, "agreement": "The slab's 3 methods with dispersion agree on the sign, and span 0.74 eV, or 14% of r²SCAN+rVV10's value. RPBE, without dispersion, has the same sign as r²SCAN+rVV10."}], "states": {"about": "All of these are r²SCAN+rVV10's, unless a key names another method. An atom's number is its place in the cell, and a bonded neighbour is any atom within about 1.3 times the sum of the covalent radii, which at a saddle can be a mere contact. Energies count from the surface before the step, with any arriving gas far away. A slab's gap and edges are those of the whole thin slab at its k-points, surface states and underside included, so they aren't the material's own. Where a molecule has no bound empty level, its LUMO is a state of its box. The dipole is the whole cell's, and is positive where its positive end is on top. Bader's charges are from VASP's smooth valence density, in basins that critic2 found, and in tests lay up to 0.23 e from those of our DFT code (about 6% of Si's, and 10% of H's). ", "in_order": [{"state": "the surface before the step", "is": "a minimum", "bonded_neighbours_Å": {"Si85": "N99 1.60, N79 1.70, N94 1.74", "N99": "Si85 1.60, Si72 1.68"}, "bader_charges_e": {"Si85": 2.91, "N99": -2.15}, "gap_eV": {"r²SCAN+rVV10": 2.87, "HSE06-D3(BJ)": 3.77}, "band_edges_from_the_vacuum_eV": {"r²SCAN+rVV10": {"highest_filled": -6.21, "lowest_empty": -3.34}, "HSE06-D3(BJ)": {"highest_filled": -6.76, "lowest_empty": -2.99}}, "dipole_e_Å": -1.16}, {"state": "the arriving gas", "is": "a molecule of SOCl₂", "lengths_Å": {"Cl126–S124": 2.09}, "bonded_neighbours_Å": {"S124": "O125 1.43, Cl127 2.09, Cl126 2.09", "Cl126": "S124 2.09"}, "bader_charges_e": {"S124": 1.7, "Cl126": -0.27}, "homo_lumo_gap_eV": {"r²SCAN+rVV10": 4.42, "HSE06-D3(BJ)": 5.37}}, {"state": "the path's start", "is": "no minimum, but the point from which DFT's free relaxation began, as the potential's search placed it", "energy_eV": -0.36, "lengths_Å": {"Cl126–S124": 2.12, "Si85–Cl126": 3.57, "N99–S124": 3.46}}, {"state": "the path's end", "is": "a minimum", "energy_eV": -4.44, "lengths_Å": {"Cl126–S124": 3.24, "Si85–Cl126": 2.02, "N99–S124": 1.63}, "bonded_neighbours_Å": {"Si85": "N79 1.71, N94 1.76, N99 1.81, Cl126 2.02", "N99": "S124 1.63, Si85 1.81, Si72 1.89", "S124": "O125 1.53, N99 1.63, Cl127 2.11", "Cl126": "Si85 2.02"}, "bader_charges_e": {"Si85": 3.04, "N99": -1.86, "S124": 1.84, "Cl126": -0.72, "sum over the atoms from the gas": -0.51}, "gap_eV": {"r²SCAN+rVV10": 1.65, "HSE06-D3(BJ)": 2.58}, "dipole_e_Å": -0.98, "other_bonds_since_the_reactants": "Si89–O125 formed"}]}, "structures": {"about": "Positions in Å of the reacting groups and the atoms that hold them, with the vacuum along +z. The minima and saddles are r²SCAN+rVV10's. The slab is periodic in its plane, so two bonded atoms may be printed a cell apart.", "the path's start": "Si72 -1.17 2.40 11.65; N79 2.02 1.44 11.55; Si85 1.34 2.35 12.82; Si89 -2.71 -0.04 12.80; N94 2.20 3.80 13.25; N99 -0.25 2.37 13.06; S124 -0.13 1.44 16.39; O125 -0.34 0.11 15.90; Cl126 1.96 1.82 16.29; Cl127 -0.26 1.37 18.48", "the path's end": "Si72 -1.22 2.37 11.56; N79 1.99 1.41 11.60; Si85 1.64 2.19 13.08; Si89 -2.68 0.11 12.95; N94 2.19 3.85 13.18; N99 -0.17 2.12 13.12; S124 -0.88 1.77 14.54; O125 -2.29 1.32 14.16; Cl126 2.33 1.44 14.82; Cl127 -0.27 -0.06 15.39"}, "run_times": ["search for the step's paths with the learned potential PET-MAD and D3(BJ) (127 atoms): 3,714 s on 16 vCPUs (AMD EPYC).", "starts for a second search with the learned potential PET-MAD and D3(BJ) (127 atoms): 612 s on 8 vCPUs (AMD EPYC).", "searches for saddles and their ends with a learned potential, and not DFT (127 atoms): 56 s on one shared H100.", "r²SCAN+rVV10 relaxation in VASP, with the learned potential PET-MAD choosing the steps, 5 runs (123 to 127 atoms): 281 to 1,504 s each on 32 vCPUs (AMD EPYC, Intel Xeon).", "r²SCAN+rVV10 single point in VASP, after a rough start in RPBE, 7 runs (123 to 127 atoms): 252 to 749 s each on 32 vCPUs (AMD EPYC, Intel Xeon).", "r²SCAN+rVV10 relaxation of a molecule in VASP, with the learned potential PET-MAD choosing the steps (4 atoms): 264 s on 8 vCPUs (Intel Xeon).", "r²SCAN+rVV10 single point of a molecule in VASP, after a rough start in RPBE (4 atoms): 111 s on 8 vCPUs (AMD EPYC).", "r²SCAN+rVV10 search for saddles and their ends in VASP, with the learned potential PET-MAD choosing the steps (127 atoms): 2,856 s on 32 vCPUs (AMD EPYC).", "rev-vdW-DF2 single point in VASP, after a rough start in RPBE, 3 runs (123 to 127 atoms): 199 to 253 s each on 16 vCPUs (AMD EPYC, Intel Xeon).", "RPBE single point in VASP, after a rough start in RPBE, 3 runs (123 to 127 atoms): 120 to 217 s each on 16 vCPUs (AMD EPYC).", "HSE06-D3(BJ) single point in VASP, after a rough start in RPBE, 3 runs (123 to 127 atoms): 497 to 591 s each on 32 vCPUs (AMD EPYC, Intel Xeon).", "rev-vdW-DF2 single point of a molecule in VASP, after a rough start in RPBE (4 atoms): 52 s on 8 vCPUs (AMD EPYC).", "RPBE single point of a molecule in VASP, after a rough start in RPBE (4 atoms): 28 s on 8 vCPUs (AMD EPYC).", "HSE06-D3(BJ) single point of a molecule in VASP, after a rough start in RPBE (4 atoms): 40 s on 8 vCPUs (AMD EPYC).", "r²SCAN+rVV10 force constants by finite differences in VASP, 2 runs (123 to 127 atoms): 3,308 to 3,501 s each on 32 vCPUs (AMD EPYC).", "r²SCAN+rVV10 force constants by finite differences in VASP (4 atoms): 886 s on 8 vCPUs (AMD EPYC)."]}